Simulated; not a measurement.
{"formula": "Cs4SnS4", "space_group": "P4_2/nmc", "property": "refractive index and optical absorption", "method": {"name": "r²SCAN+rVV10 by independent particles, moved to HSE06's gap, without excitons, local fields, phonons or spin–orbit coupling", "program": "dft", "known_error": "In our tests on 54 crystals with direct gaps over 1.2 eV, it missed the refractive index measured below the gap by 3% on average, while Abbe numbers were about a quarter too high, and absorption near the edge was often only half the measured."}, "notes": ["The onsets share the error of HSE06's gap. In our tests on 150 semiconductors to which it gave 1 to 4 eV, HSE06 missed the measured gap by 0.3 eV on average, and was up to about 1 eV too narrow in ionic ones.", "The remaining notes are on the crystal's structure and ground state.", "The gap in r²SCAN+rVV10 is typically 20 to 30% too narrow, by our tests."], "caution": "The crystal's structure or ground state is in some doubt; see the notes after the results.", "structure": {"origin_choice": 2, "cell": {"a": 9.628, "c": 7.36}, "sites": [["Cs", "8g", 0.25, 0.0299, 0.6022], ["Sn", "2a", 0.75, 0.25, 0.75], ["S", "8g", 0.25, 0.5434, 0.0671]], "relaxed_in": "r²SCAN+rVV10", "starting_structure": "a calculated one from the Alexandria database"}, "values": {"refractive_index_at_long_wavelengths": 1.92, "electronic_permittivity": 3.68, "refractive_index_at_589_nm": 1.98, "refractive_index_at_589_nm_by_polarisation": {"across c": 1.99, "along c": 1.98}, "birefringence_at_long_wavelengths": 0.005, "birefringence_at_589_nm": 0.004, "abbe_number": 18, "onset_of_direct_absorption_at_1_per_μm_eV": 3.85, "onset_above_band_gap_eV": 0.33, "onset_of_direct_absorption_at_10_per_μm_eV": 4.06, "direct_absorption_at_589_nm_per_μm": 0, "efficiency_of_an_ideal_solar_cell_0.5_μm_thick_by_direct_absorption_percent": 0.3}, "ground_state": {"method": "r²SCAN+rVV10", "program": "dft", "energy_above_hull_meV_per_atom": 14, "magnetic_order": "none"}, "notes_on_the_results": {"notes": ["Every transition is moved up by 0.65 eV, which makes the least direct gap 3.51 eV, as in HSE06. That is also its band gap.", "The transition across r²SCAN+rVV10's least direct gap, at Γ, is weak: its Kane energy 2|p|²/m is 0.05 eV, as a mean over polarisations (0.08 across c and 0.00 along c). That is summed over the 2 transitions within about 0.03 eV of the lowest. The first transition at that point whose mean Kane energy is 1 eV or more lies 0.34 eV higher.", "Direct absorption that is under 1 per μm, but can still matter in a thick piece, begins at the least direct gap of 3.51 eV.", "The polarisations' onsets lie close together: their spread, from where one reaches 1 per μm to where all do, is 0.07 eV.", "Up to 11 eV, the mean ε₂, smoothed by 0.1 eV, has peaks of 2.2 at 4.3 eV, 8.1 at 6.2 eV and 3.9 at 7.3 eV.", "The remaining notes are on the crystal's structure and ground state.", "The crystal lies 14 meV per atom above another structure of this formula, one built by analogy with a form of Rb₄SnS₄, in space group P-43n."]}, "run_times": {"this_property": ["HSE06 single point with band energies (18 atoms, 3×3×3 k-mesh, bands at 6 k-points): 45 s on 32 vCPUs (Intel Xeon).", "r²SCAN+rVV10 single point with independent-particle optics (18 atoms, 24 k-points, 12-point k-mesh for the optics, 189 bands, k·p interpolation between the k-points): 94 s on 4 vCPUs (Intel Xeon).", "r²SCAN+rVV10 single point with independent-particle optics (18 atoms, 24 k-points, 1 k-point for the optics, 45 empty bands): 45 s on 4 vCPUs (Intel Xeon).", "Together these used 33 vCPU-minutes."]}}